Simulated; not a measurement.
{"formula": "ScNbRuRh", "space_group": "F-43m", "property": "Bader charges", "method": {"name": "r²SCAN, with Bader's analysis of the density", "program": "our DFT code", "known_error": "In our tests on over 100 crystals, our DFT code's and VASP's mean charges of an element differed by 0.01 e in the median, and by about 0.3 e at most, in perchlorates, where our DFT code's match a calculation with all the electrons."}, "notes": ["A Bader charge is not an oxidation state: in a salt it's usually smaller, and in an alloy it also counts how the atoms share the space.", "Our own script averages the atoms' charges, and gives any maximum of the density on a bond between two like atoms of a non-metal or metalloid to those atoms.", "Electrons between the atoms, as in an electride, count as an atom's unless the density has a maximum there."], "values": {"mean_charges_e": {"Sc": 1.55, "Nb": 1.11, "Ru": -1.32, "Rh": -1.34}, "mean_basin_volumes_Å3": {"Sc": 9.6, "Nb": 14.2, "Ru": 20.5, "Rh": 20.0}}, "structure": {"cell": {"a": 6.358}, "sites": [["Sc", "4a", 0, 0, 0], ["Nb", "4b", 0.5, 0.5, 0.5], ["Ru", "4c", 0.25, 0.25, 0.25], ["Rh", "4d", 0.75, 0.75, 0.75]], "relaxed_in": "r²SCAN", "starting_structure": "a calculated one from the Alexandria database"}, "ground_state": {"method": "r²SCAN", "program": "our DFT code", "energy_above_hull_meV_per_atom": 104, "magnetic_order": "none"}, "run_times": {"this_property": ["Our DFT code, r²SCAN single point with Bader charges (4 atoms, 15×15×15 k-mesh): 18 s on 4 vCPUs (Intel Xeon)."]}}